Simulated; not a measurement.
{"property": "core-level binding energies and their shifts (XPS)", "surface": "bare Ge(100), with buckled dimers (p(2×2))", "species": "AlMe2Cl (chlorodimethylaluminium), after a reaction on the surface. It is split into CH3AlCl (bonded to the surface's Ge) and CH3 (bonded to the surface's Ge). Within the adsorbate 1 Al–C bond opened.", "structure_from": "r²SCAN+rVV10 in our DFT code relaxed it, after a search with a learned potential. That search was for the whole adsorbate and met this product on the way, so other products may lie lower, and the barrier to it wasn't calculated. In that functional it lies at -1.96 eV from the clean slab and the free adsorbate.", "series": ["Core levels of the products of the adsorption of the methylaluminium chlorides on bare Ge(100), with buckled dimers (p(2×2)), changing the number of Cl", "Core levels of the products of the adsorption of compounds of Al on bare Ge(100), with buckled dimers (p(2×2)), changing the ligands", "Core levels of the products of the adsorption of AlMe2Cl on the bare (100) faces of group IV, changing the crystal", "Core levels of the products of the adsorption of AlMe2Cl on Ge(100), changing how the surface is ended"], "slab": "The slab was cut from the bulk crystal, with 7 atomic layers and an H-capped back. The lowest 2 layers and their H are held. Here its cell has 56 Ge, 22 H, Al, 2 C and Cl in all, on 1.28 nm², which makes 0.78 of the added species per nm². The p(2×2) buckling stands in for the real face's closely related c(4×2).", "definition": "A binding energy is the energy that takes one electron out of that atom's core shell, with the other electrons relaxed and the nuclei held, as in the main line of an X-ray photoelectron spectrum (XPS). It counts from the clean face's vacuum level, with the substrate's own lines held where they are on the clean face, as spectra are aligned in practice. A measured spectrum counts from the sample's Fermi level, and so lies several eV lower, so it's the distances between the lines here, the substrate's included, that compare with one. A shift is this line less the other, so that a positive one is a higher binding energy. Its initial-state part is the change in the depth of the shell's Kohn–Sham level without a hole, and its final-state part is the rest, which is negative where the hole is better screened. Satellites, multiplets and vibrations are left out.", "method": "Plane-wave PAW DFT in VASP 6.6.1, in r²SCAN, HSE06 and PBEsol, all on that one structure, with a cutoff of 450 eV, real-space projectors, Gaussian smearing of 0.05 eV, a shifted 2×2 mesh, and the Coulomb kernel cut off across the vacuum. The PAW files are Ge_d, H, Al_GW, C and Cl_GW. Each energy is the difference of two self-consistent total energies, with and without the hole (ΔSCF). The hole is spherical and has no spin, and the rest of the core is frozen. The runs have no spin. The electron leaves the slab. Our own classical correction turns the thin slab, with a hole in every cell, into a thick solid with one hole. It treats the hole as a charge in a layered dielectric (after Komsa and Pasquarello, Phys. Rev. Lett. 110, 095505, 2013), whose permittivity is the slab's own answer to a field in r²SCAN. With a hole the bands' fillings are held, with few or no empty bands, so VASP's warnings of too few bands and of their order are expected. The energy is minimised until a step gains under 3 meV, or for at most 16 steps (twice, if those still gain over 30), in PBEsol from the ground state's orbitals, and then in each other functional from the last one's. That aims at the state which grows out of the ground state, though where the hole pulls an empty level down, electrons can drift into it. Ge's 3d shell is in the valence, so a hole in its 3p shell stands in for one in 3d. HSE06 took one point of that mesh, plus r²SCAN's change from there to the whole mesh. Charges are Bader's, from critic2, and count the hole's own. They're only a rough guide to a shift, since a hole makes its atom's basin swell, and the border between two atoms of one element moves easily. So a species' gain of Bader electrons overstates what the hole draws from the slab, most of all where its atom is bonded to the surface. A bond here is a distance within about 0.4 Å of the sum of two covalent radii. For H that is 0.3 Å, so a line's fragment may be named without an H that bridges to the surface.", "scale": "The calculation gives only differences, so each functional is made to match one measured line of each element, which no shift depends on: Al 2p3/2 at 72.7 eV from the Fermi level in aluminium (as given by Preobrajenski et al., 2021), with HSE06 made to match r²SCAN on AlCl3 gas instead; C 1s at 290.84 eV in CH4 gas (as given by Wang and Chong, 2025); Cl 2p3/2 at 207.39 eV in HCl gas (as given by Beach, 1985); Ge 3d5/2 at 36.85 eV in GeH4 gas (our estimate from the unresolved doublet's 36.9 eV in Perry and Jolly, 1973, on a later calibration). ", "known_errors": "Our lab check was on bare and ended faces of Si, Ge, diamond and SiC, small organic molecules on Si and Ge, and bare III–V faces. r²SCAN missed 31 measured shifts between two lines of one element in one sample by 0.12 eV on average, or 25% of their mean size (HSE06 by 0.12 eV and PBEsol by 0.14 eV), and by 0.6 at most, and had the right sign in 24 of the 25 of 0.2 eV or more. It missed 6 distances between lines of unlike elements by 0.17 eV on average, or 0.06% (HSE06 by 0.16 eV and PBEsol by 0.24 eV), and by 0.3 at most. In a change of those from one species or surface to another it missed by 0.23 eV, or 25% of the changes' mean size. That met our own marks. It had no case like this one, with such a species on this sort of substrate, so these values' errors may be larger. The scale of Al is set in a metallic crystal, and carries over to other materials less well. On such scales r²SCAN's binding energies of gases were off from measurements by -0.1 to +0.1 eV for Sn, -1.2 to -0.3 eV for Ti, -1.1 to -0.3 eV for Cr, +0.3 to +0.4 eV for Fe and +0.2 to +0.9 eV for Co (at most 0.3%), and no other element was tested. A distance between such a line and another element's has that error too, and shifts between like compounds should be surer. On the molecules by which we chose the PAW files, r²SCAN's shifts differed on average from those of all-electron PySCF, whose whole core relaxes, by 0.15 eV for Al (6%; 6 molecules; 0.09 eV in the final-state part alone), 0.05 eV for C (1%; 10 molecules; 0.03 eV in the final-state part alone), 0.09 eV for Cl (3%; 7 molecules; 0.03 eV in the final-state part alone) and 0.04 eV for Ge (1%; 5 molecules; 0.10 eV in the final-state part alone). In tests on a few insulators and semiconductors, a line moved by 0.03 eV on average and 0.16 at most with the holes twice as far apart, at the same coverage (21 holes, in PBEsol); by 0.03 eV on average and 0.10 at most with a thicker slab (9 holes, in PBEsol); by 0.01 eV on average and 0.08 at most with a finer k-mesh (15 holes, in PBEsol); by 0.03 eV on average and 0.13 at most with a cutoff of 600 eV and exact projectors (9 holes, in r²SCAN). No shift of a surface species from a free molecule was checked against measurements, and such a one also has the error of the face's vacuum level. The lines are for this coverage, and include the field of the species in the other cells. In three PBEsol tests outside metals, a quarter of the coverage moved a line by 0.14 to 0.37 eV, or 14 to 27% of the species' change to the vacuum level. A line also depends on its structure: bonds 0.02 Å shorter moved one molecule's Hf 4f by 0.22 eV.", "substrate": {"about": "Its own lines are of a hole on one atom near the clean slab's middle, which is only 4 Å under its outermost atoms, moved by their initial-state shifts to the mean of that element's atoms there.", "binding_energy_eV": {"Ge 3d5/2": {"r²SCAN": 33.8, "HSE06": 33.82, "PBEsol": 33.82}}, "standard_deviation_of_those_atoms'_levels_in_r²SCAN_eV": {"Ge": 0.07}, "electronic_permittivity_in_the_slab's_middle_in_r²SCAN": 14.9, "change_of_the_vacuum_level_from_the_clean_face's_in_r²SCAN_eV": 0.36}, "lines": [{"line": "Al 2p3/2", "atom": "Al1", "which_is": "Al in CH3AlCl, bonded to C and Cl, and to 2 Ge of the surface", "atoms_like_it_with_itself": 1, "bond_lengths_ang": {"C": [1.95], "Cl": [2.13], "surface Ge": [2.57, 2.67]}, "height_over_the_clean_face's_outermost_heavy_atom_ang": 1.5, "binding_energy_eV": {"r²SCAN": 77.79, "HSE06": 77.71, "PBEsol": 77.69}, "shifts": [{"from": "free AlMe2Cl's Al bonded to 2 C and Cl", "eV": {"r²SCAN": -2.67, "HSE06": -2.72, "PBEsol": -2.68}, "initial-state_part_in_r²SCAN_eV": 0.2, "final-state_part_in_r²SCAN_eV": -2.87}], "in_r²SCAN": {"bader_charge_without_and_with_the_hole_e": [2.12, 1.49], "species'_gain_of_bader_electrons_with_the_hole": 1.19, "correction_for_the_hole's_images_already_included_eV": 2.45}}, {"line": "C 1s", "atom": "C2", "which_is": "C in CH3, bonded to 3 H, and to Ge of the surface", "atoms_like_it_with_itself": 1, "bond_lengths_ang": {"H": [1.09, 1.09, 1.09], "surface Ge": [1.96]}, "height_over_the_clean_face's_outermost_heavy_atom_ang": 1.4, "binding_energy_eV": {"r²SCAN": 288.43, "HSE06": 288.41, "PBEsol": 288.43}, "shifts": [{"from": "free AlMe2Cl's C bonded to 3 H and Al", "eV": {"r²SCAN": -1.48, "HSE06": -1.53, "PBEsol": -1.56}, "initial-state_part_in_r²SCAN_eV": 0.75, "final-state_part_in_r²SCAN_eV": -2.23}], "in_r²SCAN": {"bader_charge_without_and_with_the_hole_e": [-0.3, -1.21], "species'_gain_of_bader_electrons_with_the_hole": 0.45, "correction_for_the_hole's_images_already_included_eV": 2.53}}, {"line": "Cl 2p3/2", "atom": "Cl3", "which_is": "Cl in CH3AlCl, bonded to Al", "atoms_like_it_with_itself": 1, "bond_lengths_ang": {"Al": [2.13]}, "height_over_the_clean_face's_outermost_heavy_atom_ang": 3.1, "binding_energy_eV": {"r²SCAN": 203.26, "HSE06": 203.17, "PBEsol": 203.25}, "shifts": [{"from": "free AlMe2Cl's Cl bonded to Al", "eV": {"r²SCAN": -2.09, "HSE06": -2.15, "PBEsol": -2.11}, "initial-state_part_in_r²SCAN_eV": -0.24, "final-state_part_in_r²SCAN_eV": -1.85}], "in_r²SCAN": {"bader_charge_without_and_with_the_hole_e": [-0.83, -0.02], "species'_gain_of_bader_electrons_with_the_hole": 0.33, "correction_for_the_hole's_images_already_included_eV": 2.84}}, {"line": "C 1s", "atom": "C4", "which_is": "C in CH3AlCl, bonded to 3 H and Al", "atoms_like_it_with_itself": 1, "bond_lengths_ang": {"H": [1.09, 1.09, 1.09], "Al": [1.95]}, "height_over_the_clean_face's_outermost_heavy_atom_ang": 1.8, "binding_energy_eV": {"r²SCAN": 287.75, "HSE06": 287.74, "PBEsol": 287.83}, "shifts": [{"from": "free AlMe2Cl's C bonded to 3 H and Al", "eV": {"r²SCAN": -2.15, "HSE06": -2.2, "PBEsol": -2.17}, "initial-state_part_in_r²SCAN_eV": -0.17, "final-state_part_in_r²SCAN_eV": -1.98}], "in_r²SCAN": {"bader_charge_without_and_with_the_hole_e": [-0.69, -1.37], "species'_gain_of_bader_electrons_with_the_hole": 0.23, "correction_for_the_hole's_images_already_included_eV": 2.64}}, {"line": "Ge 3d5/2", "atom": "Ge5", "which_is": "surface Ge bonded to 3 Ge, and to Al of the species", "atoms_like_it_with_itself": 2, "bond_lengths_ang": {"Ge": [2.47, 2.51, 2.51], "species Al": [2.57]}, "height_over_the_clean_face's_outermost_heavy_atom_ang": -0.2, "binding_energy_eV": {"r²SCAN": 33.24, "HSE06": 33.28, "PBEsol": 33.33}, "shifts": [{"from": "the substrate's own line", "eV": {"r²SCAN": -0.56, "HSE06": -0.54, "PBEsol": -0.49}, "initial-state_part_in_r²SCAN_eV": -0.59, "final-state_part_in_r²SCAN_eV": 0.03}], "in_r²SCAN": {"bader_charge_without_and_with_the_hole_e": [-0.42, -0.65], "range_of_the_like_atoms'_initial-state_shifts_from_this_one_eV": [0.0, 0.19], "correction_for_the_hole's_images_already_included_eV": 2.25}}, {"line": "Ge 3d5/2", "atom": "Ge6", "which_is": "surface Ge bonded to 3 Ge, and to C of the species", "atoms_like_it_with_itself": 1, "bond_lengths_ang": {"Ge": [2.46, 2.47, 2.51], "species C": [1.96]}, "height_over_the_clean_face's_outermost_heavy_atom_ang": -0.4, "binding_energy_eV": {"r²SCAN": 33.83, "HSE06": 33.87, "PBEsol": 33.84}, "shifts": [{"from": "the substrate's own line", "eV": {"r²SCAN": 0.03, "HSE06": 0.05, "PBEsol": 0.02}, "initial-state_part_in_r²SCAN_eV": -0.13, "final-state_part_in_r²SCAN_eV": 0.16}], "in_r²SCAN": {"bader_charge_without_and_with_the_hole_e": [0.43, 0.11], "correction_for_the_hole's_images_already_included_eV": 2.27}}], "agreement_of_the_functionals": {"shifts_whose_sign_they_agree_on": 5, "shifts_whose_sign_they_disagree_on": 0, "other_shifts_within_0.1_eV_of_zero_in_one_or_more": 1, "their_mean_span": "0.06 eV, or 4% of the shifts' mean size"}, "clean_face's_top_atoms'_binding_energies_in_r²SCAN_eV": ["Ge bonded to 3 Ge, 0.0 Å deep: 33.29", "Ge bonded to 4 Ge, 1.6 Å deep: 33.65", "Ge bonded to 3 Ge, 0.8 Å deep: 33.86"], "structure": {"about": "In Å, with z along the outward normal. The atoms with lines are numbered, and the rest of the species and the slab's nearest atoms follow.", "cell_ang": [[11.313, 0.0, 0.0], [0.0, 11.313, 0.0], [0.0, 0.0, 23.0]], "atoms": ["Al1 0.00 0.00 0.00", "C2 4.20 -1.55 -0.11", "Cl3 0.93 -1.03 1.62", "C4 -1.51 1.18 0.35", "Ge5 1.71 0.81 -1.74", "Ge6 3.55 -0.91 -1.85", "H 5.00 -2.27 -0.27", "H 3.38 -2.02 0.43", "H 4.57 -0.71 0.47", "H -2.23 0.67 1.01", "H -2.04 1.44 -0.57", "H -1.20 2.10 0.83", "Ge 2.74 -2.79 -3.22", "Ge 5.46 -0.02 -3.14", "Ge 0.06 -0.15 -3.32", "Ge 2.83 2.68 -2.99", "Ge -0.91 -1.82 -1.73", "Ge 8.46 2.91 -3.11", "Ge 9.38 4.62 -1.48", "Ge 6.29 2.10 -2.30"]}, "run_times": ["the ground state of a slab in VASP, in PBEsol and then r²SCAN, with its answer to a field (82 atoms): 1,037 s on 16 vCPUs (AMD EPYC).", "the ground state of a slab in VASP, in PBEsol and then r²SCAN and then HSE06 (82 atoms): 2,954 s on 16 vCPUs (AMD EPYC).", "a core hole of a slab in VASP, in PBEsol and then r²SCAN, 6 runs (82 atoms): 432 to 751 s each on 16 vCPUs (AMD EPYC, Intel Xeon).", "a core hole of a slab in VASP, in PBEsol and then r²SCAN and then HSE06, 6 runs (82 atoms): 1,254 to 1,726 s each on 16 vCPUs (AMD EPYC, Intel Xeon)."]}